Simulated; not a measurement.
{"formula": "WCoB", "space_group": "Pnma", "property": "plasma frequency and Fermi velocity", "method": {"name": "r²SCAN", "program": "The DFT code and BoltzTraP2 26.3.1", "known_error": "In our tests on 28 metals, its plasma frequencies missed the measured ones by 13% in the median and were mostly too high, most of all in the magnets Fe and FeSn, at 1.7 and 2.6 times the measured."}, "notes": ["BoltzTraP2 interpolated the bands from 272 irreducible k-points. The sums over the Fermi surface are at 300 K, without spin–orbit coupling. The plasma frequency is Drude's, unscreened. All electrons are taken to have one mean free path λ, which isn't calculated. Correlations that make electrons heavier are left out."], "structure": {"cell": {"a": 5.696, "b": 3.232, "c": 6.572}, "sites": [["W", "4c", 0.027, 0.25, 0.1748], ["Co", "4c", 0.1425, 0.25, 0.5583], ["B", "4c", 0.2707, 0.25, 0.8748]], "relaxed_in": "r²SCAN", "starting_structure": "a measured one from the Crystallography Open Database"}, "values": {"plasma_frequency_eV": 1.87, "rms_fermi_velocity_1e5_m_per_s": 2.7, "resistivity_times_mean_free_path_1e-16_ohm_m2": 40.1, "lowest_plasma_frequency_eV": 1.56, "highest_plasma_frequency_eV": 2.28, "resistivity_times_mean_free_path_along_best_axis_1e-16_ohm_m2": 28.3, "resistivity_times_mean_free_path_along_worst_axis_1e-16_ohm_m2": 53.9}, "ground_state": {"method": "r²SCAN", "program": "dft", "energy_above_hull_meV_per_atom": 0, "magnetic_order": "none"}, "notes_on_the_results": {"notes": ["The plasma frequency is 2.28 eV along b, 1.69 along c and 1.56 along a, with a root mean square of 1.87.", "The resistivity times λ is 28.3 × 10⁻¹⁶ Ω m² along b, 47.9 along c and 53.9 along a, with a harmonic mean of 40.1."]}, "run_times": {"this_property": ["r²SCAN single point with band energies, 3 runs (12 atoms, 360 k-points): from 7 s (bands at 112 k-points) to 16 s (bands at 272 k-points) on 16 vCPUs (AMD EPYC), summing to 35 s.", "BoltzTraP2, band interpolation and Boltzmann transport, 2 runs (12 atoms, 7 bands): 2 s (272 irreducible k-points) and 3 s (112 irreducible k-points) on 4 vCPUs (AMD EPYC).", "Together these used 9.7 vCPU-minutes."]}}